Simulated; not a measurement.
{"material": "amorphous Zr₅₉Nb₁₁Te₃₀ oxide", "family": "optical oxide films and glasses", "design": {"base": "Zr", "second": "Te", "second_percent": 30, "third": "Nb", "third_percent": 11, "fourth": null, "fourth_percent": 0}, "nominal_atomic_percent": {"Nb": 3.6, "O": 67.27, "Te": 9.82, "Zr": 19.31}, "method": "The learned potential PET-MAD-S 1.6 cooled 6 melts of about 101 atoms (starting temperature 3500 to 4100 K) at 76 to 91 K/ps, with its pressure corrected to DFT's, to 45% of their starting temperature, and then to 300 K in a few ps. r²SCAN+rVV10 then relaxed each glass's atoms and volume at 0 K. Springs kept the hot anions from pairing. So fast a quench leaves more disorder than a real glass has, and the composition may really crystallise or unmix. VASP then calculated the cells in r²SCAN+rVV10 at one k-point, without spin. A cell counts as relaxed if no force is over 0.15 eV/Å. A learned potential proposes how the ions follow a strain or a field, and directions in which it slides are pinned. That can leave one cell's modulus a fifth too high. The moduli are Voigt's averages, an upper bound. Neighbours are counted within 1.32 times the cation's usual distance to its three nearest anions, and their means are over the cations. The mean bond length averages each kind of bond's median. The formation energy is from the elements' crystals and molecules, whose runs had their own cutoff and k-meshes, with no correction. The electrons' responses are plain r²SCAN's. The spectrum is of independent electrons on a finer mesh, with the empty bands raised by HSE06's shift. Tauc's line is fitted where α is 30,000 to 200,000 per cm, and no gap is given where it ends well below the cells' lowest transitions. The index is at 633 nm, from ε∞ in a finite field, with that spectrum's dispersion.", "check_against_measurements": {"summary": "Against measurements on dense films and bulk glasses of oxides and oxynitrides, this method's mean error, and its root-mean-square error in a change, were: density 1% low and 5% (45 cases); Young's modulus 18% low and 21% (29 cases); index 1% high and 3% (34 cases); dielectric constant κ 3% low and 37% (76 cases); Tauc gap 13% low and 23% (31 cases, and 1 with no value). Over amorphous materials of all sorts, they were 1% high and 2% for 50 bond lengths, and 1% high and 13% for 53 coordination numbers. No formation energy or thermal conductivity was compared.", "properties": {"density": {"bar": "met", "least_change_taken_as_resolved": "12%"}, "Young's modulus": {"bar": "missed, with an error in a change of 21% (23% among films), against a bar of 11% and 64% for predicting no change", "least_change_taken_as_resolved": "26%"}, "refractive index": {"bar": "missed, with an error in a change of 4.1% among films, against a bar of 3.5% and 19% for predicting no change", "least_change_taken_as_resolved": "7%"}, "dielectric constant κ": {"bar": "missed, with an error in a change of 37% (45% among films), against a bar of 15% and 90% for predicting no change", "least_change_taken_as_resolved": "57%"}, "Tauc gap": {"bar": "missed, with an error in a change of 23%, against a bar of 9% and 39% for predicting no change", "least_change_taken_as_resolved": "26%"}, "mean bond length": {"bar": "missed, with an error in a change of 2.7% among films, against a bar of 2% and 22% for predicting no change", "least_change_taken_as_resolved": "4%"}, "mean coordination number": {"bar": "missed, with an error in a change of 13% (15% among films), against a bar of 10% and 69% for predicting no change", "least_change_taken_as_resolved": "17%"}}}, "known_limit": "In the comparison with measurements, five of nine films with much La or Zr had a calculated κ of 1.6 to 1.8 times the measured one, though two of LaLuO₃ had a third too little. So a rise in κ that comes from adding either may not be real.", "density_g_per_cm3": {"mean": 5.22, "standard_error": 0.128, "cells": 6}, "youngs_modulus_gpa": {"mean": 90.485, "standard_error": 7.286, "cells": 5}, "refractive_index": {"mean": 2.109, "standard_error": 0.033, "cells": 4}, "static_dielectric_constant": {"mean": 17.272, "standard_error": 0.884, "cells": 4}, "tauc_gap_ev": {"mean": 4.13, "standard_error": 0.112, "cells": 4}, "mean_coordination": {"mean": 5.608, "standard_error": 0.12, "cells": 6}, "mean_bond_length_angstrom": {"mean": 2.073, "standard_error": 0.009, "cells": 6}, "formation_energy_ev_per_atom": {"mean": -2.799, "standard_error": 0.009, "cells": 6}, "reuss_lower_bound_on_youngs_modulus_gpa": 81.361, "neighbours": {"Nb": {"O": {"number": 5.682, "median_distance_angstrom": 1.958}}, "O": {"Nb": {"number": 0.306, "median_distance_angstrom": 1.958}, "Te": {"number": 0.538, "median_distance_angstrom": 1.914}, "Zr": {"number": 1.885, "median_distance_angstrom": 2.137}}, "Te": {"O": {"number": 3.667, "median_distance_angstrom": 1.914}}, "Zr": {"O": {"number": 6.59, "median_distance_angstrom": 2.137}}}, "spectrum": {"note": "Near and below the gap it includes the defect states that so fast a quench leaves.", "photon_energy_ev": [3.1, 3.6, 4.1, 4.6, 5.1, 5.6, 6.1, 6.6, 7.1], "epsilon_2": [0.0, 0.0, 0.023, 0.32, 1.056, 2.303, 3.845, 4.974, 5.529]}, "notes_on_the_results": {"remarks": ["Cell 2 gave no elastic constants. They came out unstable, which this method's noise can cause.", "HSE06's highest filled and lowest empty levels at Γ, which may be a defect's, lie 4.48, 3.83, 3.72, 4.44 eV apart in the cells. It puts the six levels on each side of the gap 0.99 eV further apart, on average, than r²SCAN does.", "Tauc's line is fitted to the cells' mean r²SCAN spectrum of independent electrons, raised by that much, where α is 30,000 to 200,000 cm⁻¹. α first reaches 10,000 cm⁻¹ at 4.45 eV and 100,000 cm⁻¹ at 5.10 eV.", "The cells' own indices are 2.058, 2.048, 2.149, 2.181, and those cells' mean density is 5.094 g/cm³."]}, "run_times": ["melt and quench on the learned potential PET-MAD-S 1.6 (with VASP's single points, to correct its pressure), 6 runs (97 to 104 atoms): 9,158 to 13,725 s each on 4 vCPUs (AMD EPYC).", "r²SCAN+rVV10 relaxation in VASP, 6 runs (97 to 104 atoms): 466 to 2,349 s each on 16 vCPUs (AMD EPYC, Intel Xeon).", "r²SCAN response to a field in VASP, 4 runs (97 to 104 atoms): 1,538 to 3,711 s each on 16 vCPUs (AMD EPYC, Intel Xeon).", "r²SCAN+rVV10 force constants in VASP, 4 runs (97 to 104 atoms): 583 to 966 s each on 16 vCPUs (AMD EPYC, Intel Xeon).", "r²SCAN+rVV10 elastic constants in VASP, 5 runs (97 to 104 atoms): 833 to 1,374 s each on 16 vCPUs (AMD EPYC, Intel Xeon).", "HSE06 levels in VASP, 4 runs (97 to 104 atoms): 164 to 685 s each on 16 vCPUs (AMD EPYC, Intel Xeon).", "r²SCAN optical spectrum in VASP, 4 runs (97 to 104 atoms): 694 to 1,645 s each on 16 vCPUs (AMD EPYC).", "r²SCAN+rVV10 elastic constants in VASP, with no result: 1,642 s on 16 vCPUs (AMD EPYC)."]}